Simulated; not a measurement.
{"material": "amorphous SiO₂/largely crystalline HfO₂ with an oxide layer of 75% Sn and 25% Lu", "family": "dipole layers between amorphous silica and largely crystalline hafnia", "design": {"dopant": "Lu", "codopant": "Sn", "share": 75}, "added_cations_1e14_per_cm2": {"Lu": 1.81, "Sn": 5.44}, "method": "Learned potentials made this structure. NEP89 quenched the two films, and PET-MAD relaxed them, and then, with every mass set to 25 u, melted the middle of the stack at 5000 K, held it at 3200 K for 4.5 ps, cooled it to 1400 K in 9 ps and then to 100 K, and relaxed it. r²SCAN at 500 eV (PAW, Γ point, dipole correction) then relaxed it for up to 12 steps, towards 0.12 eV/Å. Atoms tagged 0 stayed where the potentials put them, and those tagged 2 moved as one body. The undoped stacks' and crystalline oxides' values were calculated beforehand in the DFT code, with the same PAW files. A threshold shift is the vacuum step of a blank, which is the same stack with a layer of HfO₂, less this stack's.", "check_against_measurements": "This method missed its check: for six elements, differences between mean shifts were 0.32 V off, where 0.25 was allowed and predicting no change gives 0.44. That supports a large change's direction, and not its size. The other quantities are unchecked. No measured shift was compared for Lu. No measured shift was compared for Sn.", "limits": "There is no silicon channel, gate metal or fixed charge, and the layer was put at the interface by hand. The potentials have no explicit long-range electrostatics. PET-MAD's energies favour large dipoles more than r²SCAN's do, so it probably exaggerates differences between layers. The slab's free faces can set its gap. The melt's height is fixed by an assumed volume for each oxide, which the added thickness mostly repeats.", "note": "This is one small glass. Its step scatters from glass to glass by 0.6 to 1.2 V, depending on the layer, so only the mean of many is a prediction. A state's shares are as the DFT code divides it among the atoms, and another division would give other shares.", "zero_of_the_shifts": "The blank only adds HfO₂ to HfO₂, which should shift nothing, yet its vacuum step lies 0.26 ± 0.05 V from that of the stack with no layer, for an unknown cause. So the zero of these shifts is unsure by about that much, and those from the blank were mostly more negative than the measured ones. This layer's mean shift is negative from the blank and positive from the stack with no layer, so the calculation doesn't show which way it moves a threshold.", "threshold_shift_of_all_cells_V": {"mean": -0.09, "standard_error": 0.071, "cells": 122, "mean_from_the_stack_with_no_layer": 0.162}, "r2SCAN": {"vacuum_step_hafnia_less_silica_eV": -1.235, "slab_gap_eV": 2.862, "highest_filled_state_shares": {"O": 0.91, "Si": 0.0, "Hf": 0.03, "Sn": 0.0, "Lu": 0.06}, "lowest_empty_state_shares": {"O": 0.58, "Si": 0.06, "Hf": 0.02, "Sn": 0.34, "Lu": 0.0}, "threshold_shift_V": -0.764, "largest_force_left_eV_per_angstrom": 0.118, "dopants": {"Lu": {"effective_coordination_number": 6.82, "oxygen_bond_angstrom": 2.282, "share_of_its_oxygens_on_Si": 0.09, "share_of_its_oxygens_on_Hf": 0.82}, "Sn": {"effective_coordination_number": 4.95, "oxygen_bond_angstrom": 2.025, "share_of_its_oxygens_on_Si": 0.38, "share_of_its_oxygens_on_Hf": 0.58}}, "Si_O_Si_bridges": 42, "oxygens_on_one_Si": 12, "O_O_bonds": 0}, "HSE06_on_that_structure": {"vacuum_step_hafnia_less_silica_eV": -1.288, "slab_gap_eV": 3.945}, "structure_from_the_learned_potentials": {"cell_angstrom": [10.5, 10.5, 29.0], "elements": "O O O O Si O O Si O O O Si O O Si O O Si O O O O O O O O O O Si O Si O Si O O Si O Si O O O O Si O Si O O Si O O Si Si Si O O Si O O O O O Si Si O Si Si O Si Si Si O O O O O O O O O O O Hf Hf O Hf Hf O O O O O O O O O O O O O Hf O Hf O Hf O O O Hf O O O O Hf O O O O O Hf O Hf O Hf Hf Hf Hf Hf Hf Hf Hf O O O Hf Hf O O Hf O O O Hf O Hf O O O Sn O O O Sn O O O O O Lu Sn O Sn Sn Lu Sn O O O", "tags": "10111101010011110011001101001001100010001001010101010111000000010100100111211111222121211122212122222212121112221111221211211111212212222222111211111111111111111111111", "positions_angstrom": [[1.802, 3.882, 11.078], [8.316, 8.392, 5.308], [4.07, 3.245, 11.755], [1.181, 1.823, 9.815], [1.206, 2.362, 11.33], [8.338, 4.19, 11.788], [6.318, 6.711, 5.13], [5.134, 1.989, 11.617], [1.421, 1.264, 5.384], [6.255, 10.005, 10.125], [6.534, 1.057, 5.809], [5.37, 5.598, 5.822], [3.726, 9.893, 9.94], [3.911, 5.068, 9.588], [0.254, 7.213, 13.863], [10.196, 2.466, 11.863], [9.181, 1.003, 5.45], [1.27, 0.757, 8.681], [8.109, 1.435, 10.701], [6.144, 2.575, 12.734], [0.269, 9.429, 5.585], [5.67, 9.144, 5.617], [7.462, 9.978, 12.36], [3.231, 7.547, 8.784], [2.613, 5.385, 7.425], [3.596, 5.572, 12.15], [7.86, 4.992, 7.986], [8.038, 2.604, 7.167], [3.306, 4.505, 11.001], [3.978, 0.631, 5.585], [2.709, 4.539, 6.041], [9.197, 6.01, 10.124], [2.594, 8.768, 9.698], [3.137, 3.019, 6.338], [5.168, 0.045, 7.882], [8.206, 8.943, 8.209], [1.339, 9.677, 9.186], [0.126, 0.5, 5.967], [1.202, 4.577, 5.448], [2.591, 0.856, 7.754], [1.942, 1.28, 12.273], [9.595, 8.329, 7.63], [6.825, 8.054, 5.891], [5.165, 7.842, 12.26], [2.78, 1.459, 6.253], [5.105, 1.76, 9.994], [8.992, 4.563, 5.646], [6.293, 7.001, 13.149], [10.44, 6.802, 5.656], [4.604, 0.596, 12.24], [10.389, 5.257, 6.129], [8.78, 5.777, 11.708], [3.793, 6.082, 8.265], [3.381, 9.176, 13.636], [9.342, 3.481, 9.538], [7.687, 10.315, 10.795], [3.939, 5.173, 5.153], [8.042, 10.459, 7.643], [7.034, 8.044, 7.52], [0.086, 0.824, 7.58], [4.993, 6.322, 7.222], [9.786, 8.22, 6.015], [7.77, 4.099, 6.636], [8.512, 9.247, 9.82], [9.235, 4.966, 8.855], [5.006, 0.208, 9.45], [6.305, 4.276, 5.978], [5.329, 0.082, 6.259], [8.898, 2.858, 10.974], [7.97, 1.132, 6.531], [10.423, 5.112, 7.763], [9.924, 6.328, 12.746], [1.835, 0.46, 19.763], [3.953, 2.175, 15.024], [5.816, 7.077, 23.816], [10.375, 7.012, 20.168], [6.416, 3.044, 18.052], [7.232, 3.595, 20.348], [4.667, 0.408, 20.125], [6.357, 0.491, 17.838], [8.578, 1.825, 22.054], [1.858, 8.822, 23.442], [4.445, 0.074, 22.343], [1.911, 5.929, 17.992], [9.692, 3.575, 22.343], [5.804, 5.048, 19.701], [5.856, 5.32, 21.86], [1.356, 0.712, 15.119], [9.849, 5.152, 18.05], [2.539, 8.202, 19.436], [8.258, 7.071, 23.868], [3.006, 0.073, 23.867], [3.329, 5.324, 22.055], [7.53, 8.302, 18.987], [0.565, 7.075, 23.814], [1.817, 3.319, 19.696], [5.816, 3.573, 23.818], [0.608, 8.821, 21.857], [3.006, 3.573, 23.87], [1.858, 5.323, 23.442], [8.257, 0.072, 23.866], [7.11, 8.822, 23.444], [4.628, 3.291, 20.181], [1.858, 1.821, 23.442], [7.241, 0.015, 20.242], [0.606, 5.324, 21.856], [9.918, 0.013, 20.222], [0.785, 8.946, 19.755], [4.942, 7.019, 20.09], [3.329, 1.824, 22.054], [8.58, 8.822, 22.053], [8.578, 5.324, 22.052], [5.445, 1.878, 16.592], [3.609, 4.846, 15.103], [3.605, 7.035, 16.253], [7.396, 5.641, 18.742], [8.257, 3.575, 23.87], [5.856, 1.815, 21.86], [3.655, 7.137, 18.286], [0.606, 1.814, 21.858], [4.788, 3.63, 13.936], [0.719, 1.774, 17.683], [7.109, 1.821, 23.444], [5.917, 9.054, 19.711], [1.871, 5.772, 15.887], [0.701, 5.247, 19.543], [0.229, 1.823, 19.589], [8.379, 3.87, 18.688], [4.443, 3.574, 22.346], [2.008, 2.146, 16.246], [3.006, 7.073, 23.868], [5.857, 8.821, 21.86], [10.5, 6.768, 15.421], [9.695, 0.074, 22.341], [7.109, 5.323, 23.444], [3.329, 8.823, 22.053], [0.566, 3.575, 23.812], [4.444, 7.075, 22.343], [5.816, 0.074, 23.816], [0.565, 0.073, 23.814], [9.871, 3.705, 20.173], [6.462, 1.756, 19.774], [8.707, 1.855, 18.761], [9.694, 7.074, 22.341], [6.473, 8.228, 14.257], [8.219, 9.132, 16.558], [4.687, 5.326, 18.02], [3.208, 7.438, 12.605], [1.303, 3.907, 15.82], [4.971, 8.69, 17.87], [1.832, 6.674, 13.851], [3.241, 1.86, 19.621], [2.147, 8.14, 11.125], [6.729, 6.88, 16.469], [10.209, 8.763, 18.147], [5.997, 3.665, 15.583], [5.703, 0.05, 15.252], [8.549, 10.19, 18.421], [5.66, 9.852, 13.297], [3.677, 1.92, 17.613], [6.315, 8.915, 16.334], [1.699, 10.251, 13.51], [8.775, 7.165, 17.587], [5.258, 5.623, 16.062], [7.477, 6.655, 12.128], [0.325, 8.798, 13.479], [5.772, 5.694, 13.935]]}, "structure_after_r2SCAN": {"cell_angstrom": [10.5, 10.5, 29.0], "elements": "O O O O Si O O Si O O O Si O O Si O O Si O O O O O O O O O O Si O Si O Si O O Si O Si O O O O Si O Si O O Si O O Si Si Si O O Si O O O O O Si Si O Si Si O Si Si Si O O O O O O O O O O O Hf Hf O Hf Hf O O O O O O O O O O O O O Hf O Hf O Hf O O O Hf O O O O Hf O O O O O Hf O Hf O Hf Hf Hf Hf Hf Hf Hf Hf O O O Hf Hf O O Hf O O O Hf O Hf O O O Sn O O O Sn O O O O O Lu Sn O Sn Sn Lu Sn O O O", "tags": "10111101010011110011001101001001100010001001010101010111000000010100100111211111222121211122212122222212121112221111221211211111212212222222111211111111111111111111111", "positions_angstrom": [[1.824, 3.931, 11.073], [8.316, 8.392, 5.308], [4.082, 3.226, 11.683], [1.171, 1.89, 9.752], [1.251, 2.389, 11.282], [8.559, 4.314, 11.84], [6.318, 6.711, 5.13], [5.229, 2.091, 11.426], [1.421, 1.264, 5.384], [6.315, 10.121, 10.125], [6.534, 1.057, 5.809], [5.37, 5.598, 5.822], [3.785, 9.881, 9.958], [3.93, 5.104, 9.594], [0.57, 7.282, 13.78], [10.266, 2.465, 11.878], [9.181, 1.003, 5.45], [1.27, 0.757, 8.681], [8.224, 1.476, 10.658], [6.374, 2.784, 12.313], [0.269, 9.429, 5.585], [5.67, 9.144, 5.617], [7.59, 10.055, 12.318], [3.239, 7.566, 8.737], [2.613, 5.385, 7.425], [3.767, 5.522, 12.17], [7.86, 4.992, 7.986], [8.038, 2.604, 7.167], [3.339, 4.513, 10.998], [3.978, 0.631, 5.585], [2.709, 4.539, 6.041], [9.34, 6.055, 10.069], [2.642, 8.774, 9.684], [3.137, 3.019, 6.338], [5.168, 0.045, 7.882], [8.206, 8.943, 8.209], [1.371, 9.698, 9.235], [0.126, 0.5, 5.967], [1.202, 4.577, 5.448], [2.591, 0.856, 7.754], [2.045, 1.272, 12.12], [9.595, 8.329, 7.63], [6.825, 8.054, 5.891], [5.404, 7.825, 11.953], [2.78, 1.459, 6.253], [5.091, 1.823, 9.829], [8.992, 4.563, 5.646], [6.538, 7.153, 12.932], [10.44, 6.802, 5.656], [4.758, 0.738, 12.15], [10.389, 5.257, 6.129], [9.053, 5.875, 11.68], [3.793, 6.082, 8.265], [3.707, 9.245, 13.471], [9.338, 3.506, 9.557], [7.776, 10.38, 10.752], [3.939, 5.173, 5.153], [8.042, 10.459, 7.643], [7.034, 8.044, 7.52], [0.086, 0.824, 7.58], [4.993, 6.322, 7.222], [9.786, 8.22, 6.015], [7.77, 4.099, 6.636], [8.537, 9.253, 9.803], [9.235, 4.966, 8.855], [5.031, 0.232, 9.435], [6.305, 4.276, 5.978], [5.329, 0.082, 6.259], [8.961, 2.913, 11.02], [7.97, 1.132, 6.531], [10.423, 5.112, 7.763], [10.27, 6.379, 12.659], [2.527, 0.597, 19.454], [4.447, 2.271, 14.734], [6.543, 7.2, 23.508], [11.043, 7.14, 19.892], [7.102, 3.179, 17.707], [7.933, 3.729, 20.007], [5.365, 0.537, 19.818], [7.015, 0.639, 17.524], [9.306, 1.948, 21.746], [2.586, 8.945, 23.135], [5.172, 0.196, 22.036], [2.594, 6.009, 17.792], [10.42, 3.698, 22.035], [6.514, 5.176, 19.398], [6.584, 5.443, 21.552], [1.887, 0.781, 15.016], [10.559, 5.274, 17.751], [3.201, 8.344, 19.16], [8.985, 7.194, 23.561], [3.733, 0.196, 23.559], [4.057, 5.446, 21.747], [8.139, 8.461, 18.54], [1.292, 7.198, 23.507], [2.505, 3.453, 19.456], [6.543, 3.696, 23.51], [1.336, 8.944, 21.55], [3.734, 3.696, 23.563], [2.585, 5.446, 23.135], [8.985, 0.195, 23.559], [7.838, 8.945, 23.136], [5.335, 3.416, 19.876], [2.586, 1.944, 23.135], [7.946, 0.116, 19.908], [1.334, 5.446, 21.549], [10.598, 0.114, 19.892], [1.422, 9.041, 19.432], [5.634, 7.152, 19.791], [4.056, 1.947, 21.746], [9.308, 8.945, 21.746], [9.305, 5.447, 21.745], [6.042, 2.025, 16.316], [4.048, 4.883, 15.068], [4.155, 7.148, 15.992], [8.085, 5.752, 18.394], [8.984, 3.697, 23.562], [6.584, 1.938, 21.553], [4.306, 7.275, 18.024], [1.333, 1.937, 21.551], [5.138, 3.815, 13.688], [1.367, 1.959, 17.432], [7.836, 1.944, 23.137], [6.593, 9.19, 19.413], [2.338, 5.837, 15.754], [1.369, 5.351, 19.301], [0.903, 1.938, 19.322], [9.071, 3.98, 18.344], [5.171, 3.697, 22.039], [2.61, 2.318, 15.966], [3.734, 7.195, 23.56], [6.584, 8.944, 21.552], [10.814, 6.832, 15.327], [10.422, 0.197, 22.034], [7.837, 5.446, 23.137], [4.056, 8.946, 21.746], [1.293, 3.698, 23.505], [5.172, 7.198, 22.036], [6.544, 0.197, 23.508], [1.293, 0.196, 23.507], [10.541, 3.826, 19.869], [7.188, 1.872, 19.46], [9.358, 1.966, 18.477], [10.422, 7.196, 22.034], [6.525, 8.336, 14.086], [8.836, 9.261, 16.12], [5.334, 5.45, 17.765], [3.519, 7.466, 12.482], [1.727, 4.01, 15.511], [5.584, 8.831, 17.586], [2.169, 6.803, 13.801], [3.924, 1.999, 19.346], [2.281, 8.092, 11.11], [7.328, 6.976, 16.11], [10.86, 8.843, 17.802], [6.479, 3.801, 15.244], [6.166, 0.203, 15.09], [9.227, 10.314, 18.026], [5.795, 10.02, 13.227], [4.296, 2.102, 17.334], [6.92, 9.038, 16.091], [1.985, 10.29, 13.402], [9.411, 7.242, 17.184], [5.8, 5.748, 15.815], [7.849, 6.88, 12.074], [0.604, 8.872, 13.405], [6.054, 5.812, 13.677]]}, "run_times": ["melt and quench of 2 cells with the learned potential PET-MAD, 64 runs (167 atoms): 2,305 to 6,877 s each on 4 vCPUs (AMD EPYC, Intel Xeon).", "r²SCAN relaxation, 128 runs (167 atoms): 154 to 1,148 s each on 16 vCPUs (AMD EPYC, Intel Xeon).", "HSE06 single point, 4 runs (167 atoms): 559 to 958 s each on 16 vCPUs (AMD EPYC, Intel Xeon)."]}